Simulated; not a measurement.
{"fragment": "SiHCl3", "formula": "SiHCl3", "covered_by": "Me-amd*, 4 in the cell, or 2.7 a nm²", "abbreviations": {"Me-amd": "N,N'-dimethylacetamidinate, C4H9N2"}, "face": "CoSi₂(111)", "about": "Part of a network of reactions for the thermal atomic layer deposition of CoSi2 on itself. The slab was cut from the crystal at rev-vdW-DF2's lattice (a = 5.349 Å), and is 10.7 Å thick, with its lowest 50% of atoms held and Si outermost. In rev-vdW-DF2 it had the lowest surface energy of 18 endings of 9 low-index faces that aren't polar, each in its smallest cell, at chemical potentials midway between those of the film's equilibria with its two neighbouring solids. In rev-vdW-DF2's tests of this slab with Cl, CO and an adatom, a finer k-mesh than the energies' moved an energy of adsorption by up to 0.02 eV (1.6%), a wider cell (where the site was the same) by 0.01 eV (1.2%), and more held layers by 0.09 eV (7.5%), where the percentages are of those energies' mean size.", "method": "Plane-wave PAW DFT in our DFT code. rev-vdW-DF2 made the structures and vibrations, from starts that learned potentials proposed, and r²SCAN+rVV10, optB88-vdW and RPBE are single points on those structures. optB88-vdW is close kin to rev-vdW-DF2, so their agreement shows little. RPBE has no dispersion, so it binds large fragments too weakly, to the slab and to each other. A star marks what is adsorbed. Energies are electronic, with no zero-point energy unless they say so. PET-MAD ran with D3 dispersion. The slab is Co48Si96, with its lowest 72 atoms held, in a cell of 1.49 nm² by 32.5 Å, with a dipole correction. Its k-mesh is 2×2 shifted for structures and 3×3 shifted for energies, which are extrapolated from a Gaussian smearing of 0.2 eV. Each energy had a search for lower electronic states. rev-vdW-DF2's also tested for a magnet, and the other methods have spin only where it found one. In a bond or a structure the slab's atoms are marked (s) and the layer's (l), and z is from the slab's highest atom under the layer alone. Atoms count as bonded within 1.22 times the sum of their covalent radii plus 0.1 Å, and hollows of different stacking aren't told apart. Wavenumbers are with the slab held still, so by the reduced mass the stretch of a bond to one of its atoms is too low, by up to about half where that atom is much the lighter. The layer is held still too, so the stretch of a heavy atom's bond to one of its light atoms can be several times too low. The layer's copies are spectators, and whatever the equation names is added to them. Every structure has that same count, which stay whole on the slab but are arranged anew, and its energy is taken against the layer alone, as its own search arranged it, which needn't be the lowest way. What is added can squeeze the spectators into the rest of a small cell, which can cost more than on a wide face at this coverage. Only a metal atom that is added, bare or in a complex, may bond to spectators, and not if one of its ligands is their like. Any other bond to one counts as another species, and so as another step. Whether such a layer would form, or last at a process's temperature, isn't tested here.", "the_layer_alone_in_rev-vdW-DF2": {"copies_by_their_bonds": {"N to 1 Co; N to 1 Si": 3, "N to 1 Co and 1 Si; N to 1 Si": 1}}, "known_errors": ["Against 9 binding energies of H, O and small molecules on Ru, Rh and Ir, derived from measurements, the mean absolute error was 0.33 eV (29% of the mean size) in rev-vdW-DF2, 0.49 (43%) in r²SCAN+rVV10, 0.33 (29%) in optB88-vdW and 0.29 (25%) in RPBE. In rev-vdW-DF2, all of them were too strong. RPBE's error is mostly that of NH₃ and two alkanes, which it binds too weakly or not at all. In rev-vdW-DF2, 7 differences between them of over 0.2 eV (0.61 on average) were 25% off, and 100% had the right sign. So rev-vdW-DF2 missed our pass mark (0.2 eV and 25%, with differences under 50% off and 85% right in sign). Trends between faces are barely tested. No measured case had a halogen, a precursor or a large ligand, or was on Mo or a compound.", "That check is of clean faces. Among spectators only two values were checked, water's binding among O on Ru and CO's barrier to burning among O on Rh (with 0.44 of a layer, against the measured 0.5), and the mean absolute error was 0.18 eV (20% of the mean size) in rev-vdW-DF2, 0.33 (37%) in r²SCAN+rVV10, 0.18 (21%) in optB88-vdW and 0.27 (30%) in RPBE. These are too few for a pass.", "A lower arrangement may exist. A fragment that is no step's reactant has seldom had such a start.", "Of 161 random states and tops on covered faces, a search twice as long from another seed found one lower by over 0.1 eV for 29 (18%), by 1.12 eV at most, and only a higher one for 25. It found one for 1 of the 2 that had none.", "In 14 random cases with no spin in the narrower cells, VASP's r²SCAN+rVV10 gave the saddles' heights over their two ends within 0.008 eV of this program's on average (1.0% of their mean size), and 0.04 eV at worst."], "search": "The learned potential PET-MAD relaxed 56 starts, and then 32 changes to the lowest. The starts brought the free molecule down onto the layer or into a hole in it, or took its poses from the clean face, so a lower form may lie behind a barrier. Another learned potential relaxed the lowest again. DFT relaxed 4 of the proposed structures.", "reaction": "SiHCl3(g) → SiHCl3*", "its_energy_eV": {"covered": {"rev-vdW-DF2": -0.42, "r²SCAN+rVV10": -0.45, "optB88-vdW": -0.59, "RPBE": 0.43, "range": "1.02 eV, 216% of their mean size (0.17 eV without RPBE)", "signs": "differ, but only by RPBE's"}, "clean": {"rev-vdW-DF2": -0.39, "r²SCAN+rVV10": -0.41, "optB88-vdW": -0.5, "RPBE": 0.22}}, "rise_from_the_clean_face_eV": {"rev-vdW-DF2": -0.03, "r²SCAN+rVV10": -0.04, "optB88-vdW": -0.09, "RPBE": 0.21, "range": "0.30 eV, of values near zero (0.06 eV without RPBE)", "signs": "differ, but only by RPBE's"}, "in_rev-vdW-DF2": {"bonded": "it lies clear of the slab", "bonded_on_the_clean_face": "no bond to the slab", "bonds_to_the_slab_Å": "none, and the nearest contact is 3.69 Å", "own_bonds_Å": {"Cl1–Si2": 2.06, "Si2–H3": 1.48, "Si2–Cl4": 2.06, "Si2–Cl5": 2.03}, "bader_charge_e": -0.04, "bader_charges_e": {"Cl1": -0.74, "Si2": 2.79, "H3": -0.62, "Cl4": -0.74, "Cl5": -0.72}, "work_function_eV": {"the_layer_alone": 2.35, "with_it": 2.5}, "wavenumbers_cm-1": "17 31 34 36 56 74 166 173 238 457 550 574 764 768 2206", "to_the_nearest_spectators_Å": ["Cl5–H(l) 2.90", "Cl5–H(l) 3.06", "Cl1–H(l) 3.10"], "structure_Å": "Cl1 0.00 0.00 6.02; Si2 1.57 -1.13 5.31; H3 1.44 -2.50 5.83; Cl4 3.31 -0.32 6.03; Cl5 1.58 -1.12 3.28; H(l) 4.43 -0.59 3.29; H(l) 2.95 -3.85 3.34; H(l) 0.71 1.85 3.64"}, "notes": ["Some of the clean face's values are from a cell of another width."], "run_times": ["a search for a fragment's layers with the learned potential PET-MAD (249 atoms): 7,604 s on 16 vCPUs (AMD EPYC).", "anneals by molecular dynamics, and relaxations with a learned potential, and not DFT (204 atoms): 134 s on one shared H100.", "relaxations with a learned potential, and not DFT, 2 runs (204 to 209 atoms): 2 s each on one shared H100.", "rev-vdW-DF2 relaxation of a slab in our DFT code, 8 runs (204 to 209 atoms): 276 to 800 s each on 16 vCPUs (AMD EPYC, Intel Xeon).", "rev-vdW-DF2 single point on a slab in our DFT code, with a search for lower electronic states, 3 runs (204 to 209 atoms): 366 to 1,074 s each on 32 vCPUs (AMD EPYC, Intel Xeon).", "a search for a fragment's poses with the learned potential PET-MAD (149 atoms): 707 s on 16 vCPUs (AMD EPYC).", "a search for a fragment's poses among spectators with the learned potential PET-MAD (209 atoms): 1,021 s on 16 vCPUs (AMD EPYC).", "r²SCAN+rVV10 single point on a slab in our DFT code, with a search for lower electronic states, 2 runs (204 to 209 atoms): 269 to 314 s each on 32 vCPUs (AMD EPYC, Intel Xeon).", "optB88-vdW single point on a slab in our DFT code, with a search for lower electronic states, 2 runs (204 to 209 atoms): 161 to 170 s each on 32 vCPUs (Intel Xeon).", "RPBE single point on a slab in our DFT code, with a search for lower electronic states, 2 runs (204 to 209 atoms): 92 to 120 s each on 32 vCPUs (AMD EPYC, Intel Xeon).", "rev-vdW-DF2 single point on a slab in our DFT code, with a search for lower electronic states (204 atoms): 53 s on 16 vCPUs (AMD EPYC).", "rev-vdW-DF2 force constants of an adsorbate by finite differences in our DFT code (209 atoms): 1,349 s on 16 vCPUs (AMD EPYC)."]}